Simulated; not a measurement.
{"subject": "a clean grain boundary", "material": "Al (fcc)", "boundary": "Σ17 (223)[1-10] symmetric tilt boundary", "method": "Plane-wave PAW DFT in our DFT code, at 0 K, without vibrations or spin–orbit coupling. The cell is a periodic bicrystal of 54 atoms, with two equivalent boundaries about 13 Å apart. r²SCAN relaxed its atoms (to 0.01 eV/Å, from a shaken start in place of the program's test for saddles) and its third vector, with the other two held at r²SCAN's bulk lattice. The boundary's energy is the bicrystal's excess over the perfect crystal, on the same k-points in the plane. The work of separation is the energy to part one boundary into two faces in the same repeat, so it has no plastic work and no larger reconstruction. The faces are as the cut leaves them, and may keep part of the boundary. r²SCAN relaxed the faces on a coarser mesh, and their energy is on the bicrystal's. The values in PBEsol and RPBE are single points on r²SCAN's structures, scaled evenly to each method's own bulk volume. The bicrystal's mesh has 104 k-points, a Gaussian smearing of 0.15 eV is extrapolated to none, and the smooth cutoff's middle is 450 eV in r²SCAN, 450 eV in PBEsol and 450 eV in RPBE. The search for lower electronic states was on for these energies.", "search": "Potentials only proposed the structures. 2,380 trials, many with annealing, varied the grains' slide and the boundary's number of atoms, in repeats of up to 2 coincidence cells. Most ran on the learned potential NEP89, and the learned potential PET-MAD ranked the best. The first two searches, which were independent, ended on the same energy. r²SCAN relaxed 5 candidates, and this is the lowest that ended soundly, or the simplest within 0.003 J/m² plus 0.7% of it. The cut is the weakest that the potential found among 38 flat and wavy ones.", "lab_check": "This sort missed its lab check, of clean boundaries in metals. The median of three of our higher-energy boundaries stood for a polycrystal. The energies were measured hot, and ours are at 0 K. Works of separation are unchecked.", "our_tests": "These are of samples from all our crystals. Of 62 boundaries searched again, about three times as long and from other seeds, 4 fell by 3 to 5% in energy and no other by over 1%. In 30, grains 1.7 times as thick changed the energy by 1.3% on average (at most 6.5%), and the excess volume by 0.03 Å (10% of its mean). Relaxing 13 again, with no symmetry and the program's own tolerances and test for saddles, left 12 within 0.5%, while one grain of the other transformed. On six, VASP's r²SCAN was within 3% of our DFT code's in the work of separation, and in the energy within 4%, or 0.003 J/m² for a twin of 0.02.", "geometry": {"relation": "The upper grain is the lower one turned by 180° about the boundary's normal.", "disorientation_deg": 61.9, "lower_grain's_directions": {"x": "[1-10]", "y": "[33-4]"}, "r²SCAN_lattice_constants_A": [3.995, 3.995, 3.995], "in_series": ["symmetric tilt about [1-10], at 86.6° (the tilt angle, which is 0° on (001))"]}, "boundary_energy_J_m2": {"r²SCAN": 0.526, "PBEsol": 0.44, "RPBE": 0.391}, "work_of_separation_J_m2": {"r²SCAN": 1.54, "PBEsol": 1.69, "RPBE": 1.26}, "agreement": "The methods agree on the sign of the boundary's energy, and span 26% of r²SCAN's value. The methods agree on the sign of the work of separation, and span 28% of r²SCAN's value.", "r²SCAN_form": {"about": "A bond joins atoms within 3.41 Å. An atom is disturbed if its nearest shells, of twelve or more atoms, lie, as a root mean square, over a tenth of the shortest bond from their places in either grain. A hole's radius is the distance from its middle to the nearest nucleus. Counts are for one boundary.", "excess_volume_A3_per_A2": 0.35, "repeat_in_coincidence_cells": 1, "repeat's_area_A2": 32.9, "the_boundary's_plane_is": "a glide plane", "disturbed_atoms_per_nm2": 30.4, "net_bonds_missing_per_nm2": 12.2, "bonds_cut_in_separation_per_nm2": 36.5, "shortest_distances_A": {"bicrystal": {"Al–Al": 2.71}, "bulk": {"Al–Al": 2.82}}, "roomiest_hole's_radius_A": {"bicrystal": 2.23, "bulk": 2.0}}, "r²SCAN_sites": {"about": "The 7 most disturbed of the boundary's unlike sites, and then the bulk's.", "columns": ["element", "height_over_the_boundary_A", "in_each_repeat", "bonds", "shortest_bond_A", "mean_bond_A", "voronoi_volume_A3"], "rows": [["Al", 0.57, 2, 10, 2.71, 2.77, 16.4], ["Al", 1.46, 2, 11, 2.71, 2.79, 16.1], ["Al", 1.81, 2, 12, 2.75, 2.85, 16.4], ["Al", 2.29, 2, 11, 2.74, 2.85, 17.4], ["Al", 0.57, 2, 12, 2.82, 2.93, 18.1], ["Al", 3.25, 2, 12, 2.73, 2.86, 16.5], ["Al", 2.88, 2, 12, 2.72, 2.83, 15.9], ["Al", "bulk", null, 12, 2.82, 2.82, 15.9]]}, "r²SCAN_other_forms": [{"repeat_in_coincidence_cells": 1, "boundary_energy_J_m2": 0.622, "excess_volume_A3_per_A2": 0.37}], "r²SCAN_structure": {"about": "The relaxed bicrystal, in Cartesian Å. One boundary lies at z = 13.43, and the other at about 0.", "cell": [[2.825, 0.0, 0.0], [0.0, 11.646, 0.0], [0.0, 0.0, 26.855]], "atoms": ["Al 0.71 2.45 0.57", "Al 2.12 4.90 0.57", "Al 2.12 0.18 1.46", "Al 0.71 9.35 1.81", "Al 2.12 7.03 2.29", "Al 0.71 4.60 2.88", "Al 2.12 2.24 3.25", "Al 0.71 11.47 3.83", "Al 2.12 9.08 4.27", "Al 0.71 6.68 4.75", "Al 2.12 4.28 5.29", "Al 0.71 1.89 5.72", "Al 2.12 11.13 6.24", "Al 0.71 8.73 6.71", "Al 2.12 6.34 7.18", "Al 0.71 3.93 7.71", "Al 2.12 1.54 8.14", "Al 0.71 10.79 8.68", "Al 2.12 8.39 9.15", "Al 0.71 6.00 9.60", "Al 2.12 3.58 10.18", "Al 0.71 1.22 10.54", "Al 2.12 10.44 11.14", "Al 0.71 8.12 11.62", "Al 2.12 5.65 11.97", "Al 2.12 0.93 12.85", "Al 0.71 3.38 12.85", "Al 2.12 9.20 14.00", "Al 0.71 6.75 14.00", "Al 0.71 11.47 14.89", "Al 2.12 2.30 15.23", "Al 0.71 4.61 15.72", "Al 2.12 7.05 16.31", "Al 0.71 9.40 16.68", "Al 2.12 0.18 17.25", "Al 0.71 2.57 17.70", "Al 2.12 4.96 18.18", "Al 0.71 7.36 18.72", "Al 2.12 9.76 19.14", "Al 0.71 0.52 19.67", "Al 2.12 2.91 20.14", "Al 0.71 5.31 20.61", "Al 2.12 7.71 21.14", "Al 0.71 10.10 21.57", "Al 2.12 0.86 22.10", "Al 0.71 3.26 22.58", "Al 2.12 5.64 23.03", "Al 0.71 8.07 23.61", "Al 2.12 10.42 23.97", "Al 0.71 1.21 24.57", "Al 2.12 3.53 25.05", "Al 0.71 6.00 25.40", "Al 0.71 10.72 26.28", "Al 2.12 8.27 26.28"]}, "run_times": ["search for the boundary's low forms, on the learned potential NEP89 (in LAMMPS) and the learned potential PET-MAD, 2 runs: 273 to 785 s each on 16 vCPUs (AMD EPYC).", "r²SCAN relaxation of the bulk, in our DFT code (1 atoms): 8 s on 16 vCPUs (AMD EPYC).", "r²SCAN relaxation of one form of the boundary, with single points of it and of the perfect crystal, in our DFT code, 5 runs (54 to 58 atoms): 37 to 143 s each on 16 vCPUs (AMD EPYC).", "r²SCAN single points of the bicrystal and the perfect crystal, in our DFT code, 2 runs (54 to 58 atoms): 71 to 181 s each on 16 vCPUs (AMD EPYC, Intel Xeon).", "search for the weakest cut, on the learned potential PET-MAD (54 atoms): 31 s on 16 vCPUs (AMD EPYC).", "r²SCAN relaxation and single point of the cleaved cell, in our DFT code (54 atoms): 98 s on 16 vCPUs (AMD EPYC).", "PBEsol relaxation of the bulk, in our DFT code (1 atoms): 8 s on 16 vCPUs (AMD EPYC).", "PBEsol single points of the bicrystal and the perfect crystal, in our DFT code (54 atoms): 41 s on 16 vCPUs (AMD EPYC).", "PBEsol single point of the cleaved cell, in our DFT code (54 atoms): 65 s on 16 vCPUs (AMD EPYC).", "RPBE relaxation of the bulk, in our DFT code (1 atoms): 9 s on 16 vCPUs (AMD EPYC).", "RPBE single points of the bicrystal and the perfect crystal, in our DFT code (54 atoms): 40 s on 16 vCPUs (AMD EPYC).", "RPBE single point of the cleaved cell, in our DFT code (54 atoms): 48 s on 16 vCPUs (AMD EPYC)."]}